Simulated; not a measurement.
{"formula": "La6Rh3C", "space_group": "P2_1/c", "property": "electric field gradients and quadrupole couplings", "method": {"name": "r²SCAN", "program": "dft", "known_error": "In our tests on 74 crystals, 83 quadrupole couplings of various elements lay typically 10% from the measured ones, and within 25% four times in five, though small ones can be far off."}, "notes": ["The gradients are for atoms at rest. Vzz is the tensor's principal value of largest size. A coupling is the size of eQVzz/h, for the isotope's tabulated quadrupole moment Q (Stone, IAEA, INDC(NDS)-0833, 2021). A site's number counts its element's sites in the structure's order."], "caution": "Some of these results are doubtful; see the notes after them.", "values": {"sites": {"La1": {"Vzz_1e21_V_per_m2": -18.2, "asymmetry": 0.24, "Vzz_axis": "towards a neighbouring C", "isotope": "139La", "quadrupole_coupling_size_MHz": 90.4, "highest_NQR_line_MHz": 19.3}, "La2": {"Vzz_1e21_V_per_m2": -17.7, "asymmetry": 0.42, "Vzz_axis": "towards a neighbouring C", "isotope": "139La", "quadrupole_coupling_size_MHz": 88.3, "highest_NQR_line_MHz": 18.6}, "La3": {"Vzz_1e21_V_per_m2": -18.2, "asymmetry": 0.28, "Vzz_axis": "towards a neighbouring C", "isotope": "139La", "quadrupole_coupling_size_MHz": 90.4, "highest_NQR_line_MHz": 19.2}, "Rh1": {"Vzz_1e21_V_per_m2": -4.58, "asymmetry": 0.6}, "Rh2": {"Vzz_1e21_V_per_m2": 10.7, "asymmetry": 0.43}, "C": {"Vzz_1e21_V_per_m2": -0.59, "asymmetry": 0.42}}}, "structure": {"cell": {"a": 6.946, "b": 7.459, "c": 12.416, "beta": 123.35}, "sites": [["La", "4e", 0.127, 0.065, 0.263], ["La", "4e", 0.259, 0.6683, 0.0689], ["La", "4e", 0.4041, 0.1906, 0.072], ["Rh", "2a", 0, 0, 0], ["Rh", "4e", 0.2707, 0.0971, 0.7398], ["C", "2d", 0.5, 0, 0.5]], "relaxed_in": "r²SCAN", "starting_structure": "a calculated one from the Alexandria database"}, "ground_state": {"method": "r²SCAN", "program": "dft", "energy_above_hull_meV_per_atom": 75, "magnetic_order": "none"}, "notes_on_the_results": {"notes": ["At Rh1, Rh2 and C, a coarser mesh of k-points may change the gradient by up to a quarter, or by 0.04 × 10²¹ V/m² where it is small."]}, "run_times": {"this_property": ["r²SCAN single point with electric field gradients, 2 runs (20 atoms): 47 s (168 k-points) and 62 s (350 k-points) on 16 vCPUs (Intel Xeon)."]}}